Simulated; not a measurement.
{"formula": "BN", "space_group": "F-43m", "property": "point defect", "of": {"defect": "Al on B's site"}, "method": {"name": "DD-RSH-CAM supercell at one k-point, with the atoms relaxed from where r²SCAN left them after a search in PBEsol, and corrected for its size, with r²SCAN's changes of energy in a larger supercell of 280 atoms", "program": "VASP 6.6.1, with our DFT code for the band gap and the permittivities, and pydefect 0.10.1 for the correction", "known_error": "This sort of defect wasn't checked systematically, but donors' levels deeper than 0.1 eV were 0.4 eV from measured ones on average, and anion vacancies' 0.2 eV; those tests had no larger supercell and no relaxation in the hybrid."}, "notes": ["Charges from +2 to −2 were calculated, in a supercell of 128 atoms whose images lie 10.2 Å apart. There, at one mean-value k-point, away from Γ, VASP relaxed twelve defect structures with PBEsol, and then, with r²SCAN, the best at each charge that the defect held. A relaxation stops, often at its first step in the second functional, once it is predicted to gain under 4 meV more in the first or 8 meV in the second, and that gain is counted. One that runs out of steps may have up to 50 meV left. The size correction (after Kumagai and Oba) uses a static permittivity of 6.9.", "VASP then relaxed the perfect cell and one of the defect's structures in DD-RSH-CAM, on the same lattice. The perfect cell's atoms hardly moved. The valence-band top is the perfect cell's highest level, moved by r²SCAN's step from its k-point to the true top, and the gap of 6.6 eV is DD-RSH-CAM's by our DFT code. DD-RSH-CAM's share of exact exchange falls from 100% at short range to 22% at long range, which is the inverse of the crystal's electronic permittivity, and is half way between at 0.3 Å.", "An electron that might trap itself beside it wasn't sought. Only the nearest neighbours are listed, so longer bonds may be left out.", "The remaining notes are on the crystal's structure and ground state.", "The measured crystal that matches it was made under high pressure, and may be only metastable at normal pressure.", "A real form can lie above another if it is made at high pressure or temperature. DFT can also misrank two forms, as r²SCAN puts rutile above anatase, and hcp Co above bcc.", "The gap in r²SCAN is typically 20 to 30% too narrow, by our tests."], "values": {"host_band_gap_eV": 6.56, "stable_charges": [0], "transition_levels": []}, "structure": {"cell": {"a": 3.61}, "sites": [["B", "4a", 0, 0, 0], ["N", "4c", 0.25, 0.25, 0.25]], "relaxed_in": "r²SCAN", "starting_structure": "a measured one from the Crystallography Open Database"}, "ground_state": {"method": "r²SCAN", "program": "our DFT code", "energy_above_hull_meV_per_atom": 59, "magnetic_order": "none"}, "notes_on_the_results": {"notes": ["With r²SCAN, VASP also relaxed the states that are stable or nearly so in a larger supercell, of 280 atoms whose images lie 13.0 Å apart, and corrected them likewise. That changed their energies by −0.10 eV at 0. DD-RSH-CAM wasn't run in that cell, and its energies at those charges are given the same changes.", "The defect is neutral at every Fermi level, with no level found in the gap. No positive state was found to be stable in the gap. No negative state was found to be stable in the gap.", "Counting from the valence-band top, the study from r²SCAN's energies, in HSE06's gap of 5.8 eV, has no level in the gap.", "At a charge of 0, it has 4 N at 1.75 Å, where B had 4 N at 1.56 Å.", "The defect's own relaxation in DD-RSH-CAM gained 0.02 eV at 0.", "The remaining notes are on the crystal's structure and ground state.", "The crystal lies 59 meV per atom above another structure of this formula, a measured one (COD 9008997) in space group P6_3/mmc, whose strongest bonds, judged by their lengths, form layers."]}, "run_times": {"this_property": ["Our DFT code, r²SCAN DFPT permittivity and Born charges with their ground state (2 atoms, 9×9×9 k-mesh, 9×9×9 k-mesh for the density and further k-points of its own for the field's response): 4 s on 4 vCPUs (AMD EPYC).", "Our DFT code, RPA@r²SCAN dielectric matrix at one q-point with its ground state (2 atoms, 3×3×3 k-mesh, 106 empty bands, 150 eV screening cutoff): 1 s on 4 vCPUs (AMD EPYC).", "Our DFT code, DD-RSH-CAM single point (2 atoms, 432 k-points): 3 s on 16 vCPUs (AMD EPYC).", "Our DFT code, DD-RSH-CAM's screened stand-in single point with band energies (2 atoms, 432 k-points, bands at 1 k-point): 5 s on 16 vCPUs (AMD EPYC).", "Our DFT code, r²SCAN single point (2 atoms, 9×9×9 k-mesh): 5 s on 4 vCPUs (AMD EPYC).", "Our DFT code, HSE06 single point with band energies (2 atoms, 432 k-points, bands at 1 k-point): 8 s on 16 vCPUs (AMD EPYC).", "Our DFT code, r²SCAN single point with band energies (2 atoms, 11×11×11 k-mesh, bands at 4 k-points): 2 s on 4 vCPUs (Intel Xeon 6975P-C).", "Our DFT code, r²SCAN DFPT Γ-point phonons, permittivity and Born charges with their ground state (2 atoms, 9×9×9 k-mesh, 9×9×9 k-mesh for the density and further k-points of its own for the field's response): 5 s on 4 vCPUs (Intel Xeon 6975P-C).", "pydefect, finite-size charge corrections, 12 runs: 2 to 4 s each on 4 vCPUs (Intel Xeon), summing to 27 s.", "Its runs, timed or not, include those on the perfect crystal, and the semilocal search for the defect's structures."]}}